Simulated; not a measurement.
{"formula": "Dy2O3", "space_group": "P-3m1", "property": "electronic permittivity and Born charges", "method": {"name": "HSE06 perturbation theory, with the ions held, on the structure from r²SCAN", "program": "our DFT code", "known_error": "In our tests of HSE06 on 19 crystals without moments, the electronic permittivity was typically 2% from the measured one, and at worst 35% too low, but no tested crystal had 4f in the core."}, "notes": ["The indices and the reflectance, at normal incidence, hold well below the gap and above the vibrations, and the polarisability is by Clausius and Mossotti's relation. A single permittivity is a mean over directions, and the single index and the reflectance follow from the mean electronic permittivity. The principal indices are listed lowest first, and the birefringence is their spread.", "Tensors have x along a and y in the plane of a and b, and a Born tensor is that of the atom at its site's listed position, with a row for each direction of the field. An element's sites are numbered in the structure's order.", "The structure's stability wasn't tested in HSE06.", "The remaining notes are on the crystal's structure and ground state.", "Dy is calculated as trivalent, with its 4f electrons held in the core, so their moment and levels are left out. Its PAW file is pslibrary's, regenerated with an added f projector that was set by agreement with VASP.", "The gap in r²SCAN is usually too narrow, but the 4f levels that are left out, above all Pr's and Tb's, can really lie inside a wide gap, and make the real one narrower still."], "caution": "The crystal's structure or ground state is in some doubt; see the notes after the results.", "values": {"electronic_permittivity": 3.97, "refractive_index": 1.99, "principal_refractive_indices": [1.964, 2.005, 2.005], "birefringence": 0.041, "reflectance_below_the_gap": 0.11, "electronic_polarisability_Å3_per_formula_unit": 7.98, "electronic_permittivity_tensor": [[4.02, 0, 0], [0, 4.02, 0], [0, 0, 3.86]], "born_charges_e": [{"site": "Dy", "mean": 3.74, "tensor": [[3.85, 0, 0], [0, 3.85, 0], [0, 0, 3.52]]}, {"site": "O1", "mean": -2.48, "tensor": [[-2.54, 0, 0], [0, -2.54, 0], [0, 0, -2.36]]}, {"site": "O2", "mean": -2.5, "tensor": [[-2.58, 0, 0], [0, -2.58, 0], [0, 0, -2.34]]}]}, "measured": ["Measured on Dy2O3 (phase not stated): electronic permittivity 3.42 (optical-region permittivity, evaporated thin film, amorphous or polycrystalline).", "Measured on Dy2O3 (Ia-3): electronic permittivity 3.42 (optical region, evaporated thin film).", "Measured on Dy2O3 (Ia-3): refractive index 1.9757 (single crystal, at 589.3 nm, small-prism refractometry).", "Measured on Dy2O3 (cubic, Ia-3): refractive index 1.9757 (single crystal, at 589 nm, 298 K)."], "structure": {"cell": {"a": 3.656, "c": 5.808}, "sites": [["Dy", "2d", "1/3", "2/3", 0.2491], ["O", "1a", 0, 0, 0], ["O", "2d", "1/3", "2/3", 0.6459]], "relaxed_in": "r²SCAN", "starting_structure": "a calculated one from the Open Quantum Materials Database"}, "ground_state": {"method": "r²SCAN", "program": "our DFT code", "energy_above_hull_meV_per_atom": 44, "magnetic_order_without_4f_moments": "none"}, "notes_on_the_results": {"notes": ["The remaining notes are on the crystal's structure and ground state.", "The crystal lies 44 meV per atom above another structure of this formula, one from the Materials Project in space group Ia-3."]}, "run_times": {"this_property": ["Our DFT code, HSE06 single point (5 atoms, 48 k-points): 9 s on 16 vCPUs (AMD EPYC).", "Our DFT code, HSE06 DFPT permittivity and Born charges with their ground state (5 atoms, 48 k-points, 4×4×4 k-mesh for the field's response in a reduced basis, 32-point k-mesh for the exact exchange in that response): 2.4 min on 16 vCPUs (AMD EPYC).", "Together these used 40 vCPU-minutes."]}}